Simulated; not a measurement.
{"formula": "Ca6CuZn", "space_group": "I4/mmm", "property": "Bader charges", "method": {"name": "r²SCAN, with Bader's analysis of the density", "program": "our DFT code", "known_error": "In our tests on over 100 crystals, our DFT code's and VASP's mean charges of an element differed by 0.01 e in the median, and by about 0.3 e at most, in perchlorates, where our DFT code's match a calculation with all the electrons."}, "notes": ["Sites are numbered by element in the order of the structure's list, and are given only where an element's atoms differ by 0.05 e or more.", "A Bader charge is not an oxidation state: in a salt it's usually smaller, and in an alloy it also counts how the atoms share the space.", "Our own script averages the atoms' charges, and gives any maximum of the density on a bond between two like atoms of a non-metal or metalloid to those atoms.", "Electrons between the atoms, as in an electride, count as an atom's unless the density has a maximum there."], "values": {"mean_charges_e": {"Ca": 0.67, "Cu": -1.96, "Zn": -2.07}, "charges_of_unlike_sites_e": {"Ca1": -0.3, "Ca2": 1.16}, "mean_basin_volumes_Å3": {"Ca": 28.7, "Cu": 42.5, "Zn": 46.2}}, "structure": {"cell": {"a": 5.23, "c": 19.077}, "sites": [["Ca", "4e", 0, 0, 0.2509], ["Ca", "8g", 0, 0.5, 0.0909], ["Cu", "2a", 0, 0, 0], ["Zn", "2b", 0, 0, 0.5]], "relaxed_in": "r²SCAN", "starting_structure": "a calculated one from the Alexandria database"}, "ground_state": {"method": "r²SCAN", "program": "our DFT code", "energy_above_hull_meV_per_atom": 45, "magnetic_order": "none"}, "run_times": {"this_property": ["Our DFT code, r²SCAN single point with Bader charges (8 atoms, 392 k-points): 22 s on 4 vCPUs (AMD EPYC)."]}}